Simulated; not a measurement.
{"formula": "Ba3LuRuIrO9", "space_group": "P6_3mc", "property": "band gap", "method": {"name": "HSE06, without phonons or spin–orbit coupling", "program": "dft", "known_error": "In our one test on a magnet of a 4d or 5d metal HSE06's gap was about 2 eV wider than the measured one, and in 44 magnetic insulators of 3d metals it missed by 0.7 eV on average."}, "notes": ["Whether the gap is direct is judged in the zone of the magnetic cell, which is twice as large as the crystal's primitive cell and folds its bands.", "Spin–orbit coupling, which is left out, may change this gap.", "The remaining notes are on the crystal's structure and ground state.", "The magnetic orders were compared without spin–orbit coupling, which is strong on Ru, and can change which is lowest.", "r²SCAN can choose the wrong magnetic order, or give one to a crystal that really has none."], "caution": "Some of these results are doubtful; see the notes after them.", "values": {"band_gap_eV": 1.32, "gap_type": "indirect", "least_direct_gap_eV": 1.37, "band_gap_with_spin_orbit_eV": null}, "structure": {"cell": {"a": 5.856, "c": 14.414}, "sites": [["Ba", "2a", 0, 0, 0], ["Ba", "2b", "1/3", "2/3", 0.1552], ["Ba", "2b", "1/3", "2/3", 0.8394], ["Lu", "2a", 0, 0, 0.2485], ["Ru", "2b", "1/3", "2/3", 0.4123], ["Ir", "2b", "1/3", "2/3", 0.5859], ["O", "6c", 0.1755, 0.8245, 0.3376], ["O", "6c", 0.1749, 0.8251, 0.6655], ["O", "6c", 0.49, 0.51, 0.4977]], "relaxed_in": "r²SCAN", "starting_structure": "a calculated one from the Materials Project"}, "ground_state": {"method": "r²SCAN", "program": "dft", "energy_above_hull_meV_per_atom": 2, "band_gap_eV": 0.27, "band_gap_with_spin_orbit_eV": 0.25, "magnetic_order": "antiferromagnetic"}, "notes_on_the_results": {"notes": ["HSE06 can hold up moments and open a false gap in a compound of a 4d or 5d metal that is really a metal, as many ruthenates and molybdates are.", "HSE06 with spin–orbit coupling isn't set up here for magnets. The change that the coupling makes in r²SCAN would leave a gap of 1.30 eV, but what it does to this partly filled shell there needn't hold in HSE06.", "The remaining notes are on the crystal's structure and ground state.", "The ground state's band edges weren't searched for again with spin–orbit coupling, so its gap with that may be too wide."]}, "run_times": {"this_property": ["HSE06 single point with band energies (60 atoms, 6 k-points, bands at 8 k-points, spin-polarised): 6.5 min on 32 vCPUs (Intel Xeon)."]}}